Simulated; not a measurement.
{"formula": "Mg6In2N", "space_group": "Fm-3m", "property": "orbital make-up of the electronic states", "method": {"name": "r²SCAN, with Löwdin's projections of the states", "program": "our DFT code", "known_error": "In our tests on 61 crystals, our DFT code and VASP agreed within 0.05 eV on a centre and 1 point on a share nine times in ten, but another choice of orbitals often changes a share by 10 to 60% of itself, and typically moves a centre by 0.1 eV, or by 0.3 for an early metal's d and 0.7 for a metal's p."}, "notes": ["Our DFT code projects the states on free atoms' orbitals, made orthogonal by Löwdin's method, and our own script averages over energy, so counts and shares are approximate.", "A shell's centre is the mean energy of the middle 80% of its filled states, over all its element's atoms, and its marks are the means around their 10% and 90% points. Its count includes its share of the bonds, so a formally empty shell has one too.", "What a shell has below the lowest energy that is counted, as in the 2s bands of N, O and F, is left out, so its count can be short.", "Energies are from the Fermi level, and states are counted down to −12 eV, or −17 for In 5s. A shell may have gaps between its marks, so its centre is a mean and needn't be a level. Weight in a distant band can pull a mark far out, and the centre too.", "Densities of states are of both spins, and are converged to about 5%, except beside narrow peaks and in dips. Those at the Fermi level are averaged over about 0.1 eV, so beside a steep edge they take in its tail.", "The rest of the states lies in shells that aren't named, such as most elements' outer s, or in no orbital, as between the atoms. Most metals' empty p shells aren't projected on, so their neighbours' counts and shares take in part of that weight.", "These states are calculated without spin–orbit coupling, which would split In 5p."], "structure": {"cell": {"a": 8.832}, "sites": [["Mg", "24e", 0.244, 0, 0], ["In", "8c", 0.25, 0.25, 0.25], ["N", "4a", 0, 0, 0]], "relaxed_in": "r²SCAN", "starting_structure": "a calculated one from the Alexandria database"}, "values": {"filled_shells": {"In 5s": {"electrons_per_atom": 1.7, "centre_eV": -5.77, "lower_mark_eV": -7.8, "upper_mark_eV": -2.1}, "In 5p": {"electrons_per_atom": 3.5, "centre_eV": -2.42, "lower_mark_eV": -5.3, "upper_mark_eV": -0.4}, "N 2p": {"electrons_per_atom": 5.0, "centre_eV": -3.97, "lower_mark_eV": -5.4, "upper_mark_eV": -2.0}}, "states_at_the_fermi_level_per_eV_per_atom": 0.39, "mean_states_per_eV_per_atom_in_ranges_from_the_fermi_level": {"−1.5 to 0 eV": 0.31, "−0.3 to 0 eV": 0.37, "0 to 0.3 eV": 0.43, "0 to 1.5 eV": 0.24}, "shares_at_the_fermi_level_percent": {"In 5p": 55, "N 2p": 5, "In 5s": 4, "the rest": 36}, "states_at_the_fermi_level_per_eV_per_atom_of_its_element": {"In 5s": 0.064, "In 5p": 0.97, "N 2p": 0.19}}, "ground_state": {"method": "r²SCAN", "program": "our DFT code", "energy_above_hull_meV_per_atom": 38, "magnetic_order": "none"}, "notes_on_the_results": {"notes": ["Within 1.5 eV of the Fermi level the density of states, per eV and atom and averaged over about 0.1 eV, is highest (0.46) at +0.10 eV. It stays above half of that from −1.83 to +0.78 eV. Within 1.5 eV of the Fermi level it is lowest (0.067) at +1.20 eV."]}, "run_times": {"this_property": ["Our DFT code, r²SCAN single point with density of states (9 atoms, 7×7×7 k-mesh, 13×13×13 k-mesh for the density of states): 17 s on 4 vCPUs (AMD EPYC)."]}}